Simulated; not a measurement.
{"formula": "USe2Br2", "space_group": "P-1", "property": "altermagnetism and spin splitting", "method": {"name": "r²SCAN+rVV10", "program": "dft", "known_error": "Its classing of a given order agreed with a second analysis for all 137 antiferromagnets in our tests, so it is as sure as the calculated order and structure."}, "notes": ["In the calculated order, spins are opposed in all of the U–U pairs at 3.83 Å and in none at 4.48 Å. The real crystal's pattern can be another.", "The values leave out spin–orbit coupling.", "The remaining notes are on the crystal's structure and ground state.", "A partly filled 5f shell has several states in r²SCAN, and a calculation can end in one that is up to 0.1 eV per atom above the lowest, with another gap and another ranking of the magnetic orders.", "The moments on uranium are the spins alone, without the orbital moment, which opposes the spin and is usually as large or larger. The real moments on uranium, and their order, may be quite different, or they may vanish.", "r²SCAN puts the filled 5f levels of uranium too high and the empty ones too low, so the real gap may be much wider than r²SCAN's, as it was by 1.5 to 2 eV in our tests of three dioxides.", "With spin–orbit coupling a gap in r²SCAN+rVV10 is usually too narrow, so it needn't be nearer the real one than the gap without.", "r²SCAN+rVV10 can choose the wrong magnetic order, or give one to a crystal that really has none."], "values": {"is_altermagnet": false, "largest_spin_moment_within_a_sphere_μB": 2.03}, "structure": {"cell": {"a": 7.125, "b": 7.47, "c": 7.485, "alpha": 66.5, "beta": 67.18, "gamma": 61.52}, "sites": [["U", "2i", 0.1438, 0.2078, 0.0019], ["Se", "2i", 0.0733, 0.5891, 0.6704], ["Se", "2i", 0.2494, 0.4645, 0.1275], ["Br", "2i", 0.1874, 0.9789, 0.7486], ["Br", "2i", 0.407, 0.8392, 0.2515]], "relaxed_in": "r²SCAN+rVV10", "starting_structure": "a calculated one from the Open Quantum Materials Database"}, "ground_state": {"method": "r²SCAN+rVV10", "program": "dft", "energy_above_hull_meV_per_atom": 0, "magnetic_order": "antiferromagnetic"}, "notes_on_the_results": {"notes": ["It isn't an altermagnet, since a translation takes one spin's atoms to the other's, which makes the two spins' bands the same at every k-point. None of the orders that were searched is one."]}}